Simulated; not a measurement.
{"formula": "SrBe13", "space_group": "Fm-3c", "property": "electric field gradients and quadrupole couplings", "method": {"name": "r²SCAN", "program": "dft", "known_error": "In our tests on 74 crystals, 83 quadrupole couplings of various elements lay typically 10% from the measured ones, and within 25% four times in five, though small ones can be far off."}, "notes": ["The gradients are for atoms at rest. Vzz is the tensor's principal value of largest size. A coupling is the size of eQVzz/h, for the isotope's tabulated quadrupole moment Q (Stone, IAEA, INDC(NDS)-0833, 2021). A site's number counts its element's sites in the structure's order."], "structure": {"cell": {"a": 10.411}, "sites": [["Sr", "8a", 0.25, 0.25, 0.25], ["Be", "8b", 0, 0, 0], ["Be", "96i", 0, 0.11, 0.1755]], "relaxed_in": "r²SCAN", "starting_structure": "a calculated one from the Materials Project"}, "values": {"sites": {"Sr": {"Vzz_1e21_V_per_m2": 0.0}, "Be1": {"Vzz_1e21_V_per_m2": 0.0}, "Be2": {"Vzz_1e21_V_per_m2": 0.19, "asymmetry": 0.65, "Vzz_axis": "at 41° to its shortest bond (to Be)", "isotope": "9Be", "quadrupole_coupling_size_MHz": 0.239, "highest_NQR_line_MHz": 0.128}}}, "ground_state": {"method": "r²SCAN", "program": "dft", "energy_above_hull_meV_per_atom": 0, "magnetic_order": "none"}, "run_times": {"this_property": ["r²SCAN single point with electric field gradients, 2 runs (28 atoms): 5 s (6×6×6 k-mesh) and 7 s (7×7×7 k-mesh) on 4 vCPUs (AMD EPYC)."]}}